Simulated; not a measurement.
{"formula": "MnRu2Rh9", "space_group": "P-1", "property": "plasma frequency and Fermi velocity", "method": {"name": "r²SCAN", "program": "The DFT code and BoltzTraP2 26.3.1", "known_error": "In our tests on 28 metals, its plasma frequencies missed the measured ones by 13% in the median and were mostly too high, most of all in the magnets Fe and FeSn, at 1.7 and 2.6 times the measured."}, "notes": ["These are the figures of the magnetic order that is given, and can change much with that order.", "The remaining notes are on the crystal's structure and ground state.", "r²SCAN can give a metal moments that are too large, or that the real one lacks, and can choose the wrong order."], "caution": "Some of these results are doubtful; see the notes after them.", "values": {"plasma_frequency_eV": null, "rms_fermi_velocity_1e5_m_per_s": null, "resistivity_times_mean_free_path_1e-16_ohm_m2": null}, "structure": {"cell": {"a": 4.652, "b": 5.992, "c": 6.012, "alpha": 84.25, "beta": 82.43, "gamma": 82.6}, "sites": [["Mn", "1a", 0, 0, 0], ["Ru", "2i", 0.2513, 0.9166, 0.5774], ["Rh", "1h", 0.5, 0.5, 0.5], ["Rh", "2i", 0.003, 0.6718, 0.3321], ["Rh", "2i", 0.2489, 0.5859, 0.9147], ["Rh", "2i", 0.2512, 0.2464, 0.2528], ["Rh", "2i", 0.4964, 0.165, 0.8316]], "relaxed_in": "r²SCAN", "starting_structure": "a calculated one from the Alexandria database"}, "ground_state": {"method": "r²SCAN", "program": "dft", "energy_above_hull_meV_per_atom": 45, "magnetic_order": "antiferromagnetic"}, "notes_on_the_results": {"notes": ["The sums over the Fermi surface are at 300 K, without spin–orbit coupling. The plasma frequency is Drude's, unscreened. All electrons are taken to have one mean free path λ, which isn't calculated. Correlations that make electrons heavier are left out. The figures below failed a check, so they are only a guide, and aren't given as values.", "The plasma frequency is 3.54 eV at 4° from a, 3.24 at 14° from [011] and 3.14 along [01−1], with a root mean square of 3.31. The root-mean-square velocity is 2.28 × 10⁵ m/s. On their own k-mesh, these sums have 1.10 states per eV and atom at the Fermi level.", "The resistivity times λ is 10.0 × 10⁻¹⁶ Ω m² at 9° from a, 11.9 at 11° from [1−1−1] and 12.2 at 3° from [01−1], with a harmonic mean of 11.3.", "These figures aren't settled: between the two densest k-meshes that were used, the lowest, the middle and the highest plasma frequency differ by 0.26, 0.26 and 0.25 eV, and their root mean square by 8%.", "These figures fail our check of the slopes at some points, where the interpolated ones are about 6% too shallow."]}, "run_times": {"this_property": ["r²SCAN single point with band energies, 58 runs (24 atoms, 294 k-points, spin-polarised): from 92 s (bands at 224 k-points) to 6.8 min (bands at 229 k-points) on 16 vCPUs, summing to 3.3 h.", "BoltzTraP2, band interpolation and Boltzmann transport, 4 runs (24 atoms): from 8 s (40 bands, 128 irreducible k-points) to 60 s (44 bands, 2,690 irreducible k-points) on 4 vCPUs (AMD EPYC), summing to 92 s.", "BoltzTraP2, band interpolation and Boltzmann transport (24 atoms, 44 bands, 7,100 irreducible k-points): 2.4 min on 32 vCPUs (AMD EPYC).", "Together these used 55 vCPU-hours."]}}